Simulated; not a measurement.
{"material": "Sc₅Si₃ on ZnSe(110)", "family": "metallic compounds on III–V and II–VI semiconductors", "design": {"semiconductor": "ZnSe", "face": "(110)", "contact": "Sc5Si3"}, "name": "Sc₅Si₃ on ZnSe(110)", "semiconductor": "ZnSe", "semiconductor_face": "(110)", "contact": "Sc5Si3", "contact_structure": "Mn₅Si₃ type", "contact_space_group": "P6_3/mcm", "spin": "none, so any magnetic order is left out", "terminating_element": null, "segregated_element": null, "method": "Periodic cells of alternating semiconductor and contact, each with two interfaces and its own orientation of the contact, which takes the strain. The learned potential PET-MAD chose each cell's endings and arrangement. Our DFT code then relaxed all but the semiconductor's middle in r²SCAN (PAW, 480 eV). A barrier joins r²SCAN's Fermi level to the bulk's HSE06 band edges through the electrostatic potential in that middle, with spin–orbit coupling in the valence edge. It and the interface energy are means of the cell's two interfaces. The interface energy is against the bulk semiconductor and the strained contact, whose strain energy is the learned potential's, at the chemical potentials given, and against the pure element for any added atoms. A relaxation has settled once its forces are under 0.12 eV/Å and the next step promises under 0.03 eV, or once they are under 0.35 eV/Å and two steps have gained under 0.03 eV.", "check_against_measurements": {"summary": "This method failed its comparison with measurements on such contacts. Against 47 published barriers of cleanly laid contacts on III–V crystals, nearly all pure metals and two on an antimony-covered face, it was 0.30 eV off (root mean square), and 0.19 eV too low on average. The difference between two contacts on one crystal was 0.22 eV off, which is worse than the 0.17 eV of predicting none, though the difference between two semiconductors under one metal did beat that. These compounds, the ordered alloys and interface energies are unchecked. So these values are this method's, and aren't known to be a real contact's.", "properties": {}}, "notes": ["every interface is clean and at 0 K; the search lets the outer 3 to 4 Å of each crystal mix, which for a reactive metal can take up most or all of the contact, as that may be only 11 Å thick", "the search is short and can miss the lowest arrangement, and the barriers have no image lowering or band bending", "the k-mesh is shifted to leave out the zone's centre, so states at a band's very edge aren't sampled; a negative barrier means that the Fermi level lies in the band, and its size is rough", "VASP supplied the band edges' small steps from the k-mesh to the true extrema, and the spin–orbit shift", "the comparison with measurements above has no II–VI crystal; in a separate one, electron barriers on ZnS, ZnTe and CdTe were nearly 0.4 eV too low"], "caution": "Some of these results are doubtful; see the notes after them.", "electron_barrier_eV": 0.41, "hole_barrier_eV": 1.88, "hse06_band_gap_eV": 2.29, "interface_energy_J_per_m2": -1.12, "values_are": "means over the cells", "cells_without_a_result": 0, "barrier_standard_error_eV": 0.14, "barrier_standard_error_is": "from the 0.14 eV by which such a contact's cells usually scatter", "chemical_potentials_against_the_elements_eV": {"Zn": -0.85, "Se": -0.85, "Sc": -0.67, "Si": -1.11}, "cells": [{"contact_face": "(10-10)", "contact_strains_percent": [1.6, -2.8], "area_angstrom2": 45.4, "formula": "Sc27Se28Si13Zn23", "electron_barrier_eV": 0.41, "hole_barrier_eV": 1.88, "interface_energy_J_per_m2": -1.12, "rough_electron_barriers_at_the_semiconductors_upper_and_lower_faces_from_the_field_in_its_middle_eV": [0.34, 0.48], "k_mesh": [6, 4, 1], "largest_force_eV_per_angstrom": 0.047, "relaxation_settled": true, "thickest_mixed_layer_angstrom": 2.4, "contact_atoms": 40, "contact_atoms_over_3.6_angstrom_from_the_semiconductors": 26, "structure_from_the_learned_potential": {"lattice_angstrom": [[0.0, 5.667, 0.0], [-8.015, 0.0, 0.0], [-3.196, 1.23, 43.579]], "species": ["Sc", "Sc", "Si", "Si", "Sc", "Sc", "Sc", "Se", "Se", "Se", "Se", "Sc", "Zn", "Se", "Zn", "Se", "Zn", "Zn", "Zn", "Se", "Se", "Se", "Se", "Zn", "Zn", "Se", "Se", "Zn", "Zn", "Se", "Se", "Zn", "Zn", "Se", "Se", "Zn", "Zn", "Se", "Se", "Zn", "Zn", "Se", "Se", "Zn", "Zn", "Se", "Se", "Zn", "Zn", "Se", "Zn", "Zn", "Se", "Se", "Zn", "Se", "Sc", "Zn", "Se", "Sc", "Sc", "Si", "Se", "Sc", "Sc", "Sc", "Sc", "Si", "Si", "Si", "Si", "Sc", "Sc", "Sc", "Sc", "Si", "Si", "Sc", "Sc", "Sc", "Sc", "Sc", "Sc", "Si", "Si", "Si", "Si", "Sc", "Sc", "Sc", "Sc"], "cartesian_positions_angstrom": [[-3.544, 5.06, -17.181], [-7.512, 2.186, -17.142], [-2.392, 2.249, -17.129], [-0.622, 5.027, -17.103], [-4.419, 2.157, -15.366], [-6.673, 5.06, -15.217], [-1.558, 3.718, -14.865], [-4.09, 4.979, -14.613], [-7.03, 2.173, -14.529], [-2.776, 2.094, -13.2], [-0.117, 4.85, -12.796], [-0.33, 1.79, -12.124], [-3.595, 4.136, -12.038], [-6.08, 1.523, -10.273], [-4.053, 5.574, -10.247], [-1.935, 1.452, -9.982], [-7.941, 0.238, -9.482], [-5.938, 2.767, -8.08], [-2.061, 2.877, -7.974], [-4.037, 4.307, -8.061], [-7.975, 4.151, -7.941], [-6.011, 1.417, -6.011], [-2.004, 1.417, -6.011], [-4.007, 0.0, -6.011], [0.0, 0.0, -6.011], [-4.007, 4.25, -4.007], [0.0, 4.25, -4.007], [-2.004, 2.834, -4.007], [-6.011, 2.834, -4.007], [-2.004, 1.417, -2.004], [-6.011, 1.417, -2.004], [0.0, 0.0, -2.004], [-4.007, 0.0, -2.004], [0.0, 4.25, 0.0], [-4.007, 4.25, 0.0], [-6.011, 2.834, 0.0], [-2.004, 2.834, 0.0], [-6.011, 1.417, 2.004], [-2.004, 1.417, 2.004], [-4.007, 0.0, 2.004], [0.0, 0.0, 2.004], [-4.007, 4.25, 4.007], [0.0, 4.25, 4.007], [-2.004, 2.834, 4.007], [-6.011, 2.834, 4.007], [-2.004, 1.417, 6.011], [-6.011, 1.417, 6.011], [0.0, 0.0, 6.011], [-4.007, 0.0, 6.011], [-4.01, 4.31, 7.992], [-6.049, 2.913, 7.885], [-2.014, 2.884, 7.953], [-0.012, 4.308, 8.216], [-6.102, 1.313, 9.908], [-3.364, 5.281, 10.337], [-2.226, 1.913, 10.258], [-7.871, 3.107, 10.715], [-4.654, 3.134, 10.692], [-0.734, 5.012, 12.244], [-2.836, 3.454, 12.679], [-6.456, 0.614, 12.676], [-5.634, 3.445, 12.91], [-3.8, 0.622, 13.056], [-1.631, 0.615, 14.496], [-7.758, 3.449, 14.4], [-4.728, 2.055, 15.18], [-4.742, 4.841, 15.147], [-7.14, 0.624, 15.416], [-2.264, 3.443, 15.422], [-3.119, 0.601, 16.963], [-6.299, 3.453, 16.966], [-0.69, 4.863, 17.324], [-0.692, 2.031, 17.342], [-5.684, 0.611, 17.975], [-3.73, 3.443, 17.978], [-7.845, 0.61, 19.627], [-1.57, 3.449, 19.627], [-2.741, 0.61, 19.636], [-6.675, 3.443, 19.637], [-5.678, 0.609, 21.292], [-3.736, 3.446, 21.294], [-0.703, 2.031, 21.907], [-0.701, 4.864, 21.914], [-3.126, 0.611, 22.32], [-6.283, 3.442, 22.315], [-7.154, 0.614, 23.773], [-2.261, 3.444, 23.791], [-4.704, 4.865, 24.175], [-4.701, 2.031, 24.175], [-1.668, 0.605, 24.843], [-7.743, 3.441, 24.826]]}, "structure_relaxed_in_r2scan": {"lattice_angstrom": [[0.0, 5.667, 0.0], [-8.015, 0.0, 0.0], [-3.177, 1.237, 43.533]], "species": ["Sc", "Sc", "Si", "Si", "Sc", "Sc", "Sc", "Se", "Se", "Se", "Se", "Sc", "Zn", "Se", "Zn", "Se", "Zn", "Zn", "Zn", "Se", "Se", "Se", "Se", "Zn", "Zn", "Se", "Se", "Zn", "Zn", "Se", "Se", "Zn", "Zn", "Se", "Se", "Zn", "Zn", "Se", "Se", "Zn", "Zn", "Se", "Se", "Zn", "Zn", "Se", "Se", "Zn", "Zn", "Se", "Zn", "Zn", "Se", "Se", "Zn", "Se", "Sc", "Zn", "Se", "Sc", "Sc", "Si", "Se", "Sc", "Sc", "Sc", "Sc", "Si", "Si", "Si", "Si", "Sc", "Sc", "Sc", "Sc", "Si", "Si", "Sc", "Sc", "Sc", "Sc", "Sc", "Sc", "Si", "Si", "Si", "Si", "Sc", "Sc", "Sc", "Sc"], "cartesian_positions_angstrom": [[-3.547, 5.058, -17.146], [-7.536, 2.197, -17.112], [-2.378, 2.248, -17.1], [-0.683, 5.027, -17.068], [-4.447, 2.145, -15.361], [-6.688, 5.068, -15.201], [-1.571, 3.694, -14.827], [-4.093, 4.956, -14.585], [-7.065, 2.175, -14.511], [-2.817, 2.056, -13.176], [-0.136, 4.856, -12.763], [-0.352, 1.801, -12.165], [-3.54, 4.143, -12.078], [-6.062, 1.511, -10.264], [-4.027, 5.564, -10.281], [-1.933, 1.445, -9.962], [-7.932, 0.234, -9.5], [-5.922, 2.762, -8.109], [-2.06, 2.884, -7.993], [-4.029, 4.311, -8.058], [-7.968, 4.157, -7.936], [-6.011, 1.417, -6.011], [-2.004, 1.417, -6.011], [-4.007, 0.0, -6.011], [0.0, 0.0, -6.011], [-4.007, 4.25, -4.007], [0.0, 4.25, -4.007], [-2.004, 2.834, -4.007], [-6.011, 2.834, -4.007], [-2.004, 1.417, -2.004], [-6.011, 1.417, -2.004], [0.0, 0.0, -2.004], [-4.007, 0.0, -2.004], [0.0, 4.25, 0.0], [-4.007, 4.25, 0.0], [-6.011, 2.834, 0.0], [-2.004, 2.834, 0.0], [-6.011, 1.417, 2.004], [-2.004, 1.417, 2.004], [-4.007, 0.0, 2.004], [0.0, 0.0, 2.004], [-4.007, 4.25, 4.007], [0.0, 4.25, 4.007], [-2.004, 2.834, 4.007], [-6.011, 2.834, 4.007], [-2.004, 1.417, 6.011], [-6.011, 1.417, 6.011], [0.0, 0.0, 6.011], [-4.007, 0.0, 6.011], [-4.033, 4.309, 7.988], [-6.081, 2.902, 7.914], [-2.029, 2.901, 7.957], [-0.026, 4.306, 8.2], [-6.086, 1.297, 9.923], [-3.337, 5.295, 10.387], [-2.238, 1.906, 10.23], [-7.867, 3.035, 10.822], [-4.593, 3.117, 10.665], [-0.738, 5.036, 12.21], [-2.794, 3.452, 12.67], [-6.518, 0.664, 12.72], [-5.615, 3.46, 12.899], [-3.809, 0.621, 13.028], [-1.6, 0.657, 14.427], [-7.763, 3.448, 14.353], [-4.714, 2.063, 15.147], [-4.71, 4.851, 15.101], [-7.119, 0.652, 15.453], [-2.264, 3.443, 15.445], [-3.109, 0.622, 16.927], [-6.3, 3.455, 16.926], [-0.678, 4.879, 17.303], [-0.701, 2.046, 17.32], [-5.675, 0.622, 17.951], [-3.723, 3.461, 17.951], [-7.867, 0.613, 19.607], [-1.538, 3.474, 19.608], [-2.746, 0.619, 19.614], [-6.659, 3.463, 19.616], [-5.674, 0.625, 21.265], [-3.734, 3.455, 21.269], [-0.696, 2.041, 21.863], [-0.699, 4.874, 21.91], [-3.117, 0.633, 22.319], [-6.289, 3.451, 22.308], [-7.143, 0.631, 23.748], [-2.267, 3.439, 23.764], [-4.693, 4.876, 24.138], [-4.704, 2.039, 24.172], [-1.671, 0.62, 24.823], [-7.728, 3.449, 24.79]]}}], "notes_on_the_results": {"notes": ["in cell 1 the two interfaces together are rich in the semiconductor's anions, as the search could choose among a face's endings and add atoms; a real contact with fewer to draw on could have another barrier", "the chemical potentials given are in the middle of the range that the two crystals allow; the search could add or remove atoms at those, as if from a reservoir, and the interface energy includes what that gained; had the two crystals been their only source, with pure elements left over, the same cells would give about 0.3 J/m², or less if those elements reacted in turn", "in its cell the two crystals have mixed, so the interface isn't abrupt: the barrier there is that of the mixed layer found, and not of the contact's own crystal and face, and the interface energy includes the heat of that reaction, as far as this thin cell and short search let it go", "the calculated gap is 0.2 to 0.4 eV narrower than the measured one"]}, "run_times": ["structure search with the learned potential PET-MAD (91 atoms): 607 s on 16 vCPUs (AMD EPYC).", "r²SCAN relaxation in our DFT code (91 atoms): 91 s on 16 vCPUs (AMD EPYC).", "r²SCAN single point in our DFT code (91 atoms): 352 s on 16 vCPUs (AMD EPYC)."]}